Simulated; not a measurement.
{"formula": "Gd4SnSe3", "space_group": "I4/mmm", "property": "band gap", "method": {"name": "HSE06, without phonons or spin–orbit coupling", "program": "dft", "known_error": "In our tests HSE06 left no gap in two magnets that are measured to have one of about 1 eV or more."}, "notes": ["The calculation keeps the crystal's symmetry, so it could miss a gap that needs orbitals or charges to order, or atoms to pair."], "caution": "The crystal's structure or ground state is in some doubt; see the notes after the results.", "structure": {"cell": {"a": 5.928, "c": 11.856}, "sites": [["Gd", "4c", 0, 0.5, 0], ["Gd", "4e", 0, 0, 0.2534], ["Sn", "2a", 0, 0, 0], ["Se", "2b", 0, 0, 0.5], ["Se", "4d", 0, 0.5, 0.25]], "relaxed_in": "r²SCAN+rVV10", "starting_structure": "a calculated one, made by putting other elements into a structure from the Materials Project or the Crystallography Open Database and relaxing it with the learned potential PET-OMat"}, "values": {"band_gap_eV": 0.0}, "ground_state": {"method": "r²SCAN+rVV10", "program": "dft", "energy_above_hull_meV_per_atom": 0, "band_gap_eV": 0.0, "band_gap_with_spin_orbit_eV": 0.0, "magnetic_order": "antiferromagnetic"}, "notes_on_the_results": {"notes": ["The remaining notes are on the crystal's structure and ground state.", "In its magnetic order, a distortion strains the crystal by up to 0.3%, which is averaged out in the structure that is given.", "r²SCAN+rVV10 can choose the wrong magnetic order in a metal."]}, "run_times": {"this_property": ["HSE06 single point with band energies, 2 runs (16 atoms, 40 k-points, bands at 10 k-points, spin-polarised): 91 s to 2.5 min each on 32 vCPUs (Intel Xeon).", "PBEsol+U single point, 2 runs (16 atoms, 8 k-points, spin-polarised): 13 to 15 s each on 4 vCPUs (Intel Xeon).", "PBEsol+U search for the lowest filling of the orbitals (16 atoms, 8 k-points, spin-polarised, light settings): 1.9 min on 4 vCPUs (Intel Xeon).", "Together these used 2.3 vCPU-hours."]}}